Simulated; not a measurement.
{"formula": "AgCrP2Se6", "space_group": "C2", "property": "electric field gradients and quadrupole couplings", "method": {"name": "r²SCAN+rVV10", "program": "dft", "known_error": "In our tests on 74 crystals, none a known magnet or with a U, 83 quadrupole couplings lay typically 10% from the measured ones, but small ones can be far off, and in four salts with nearly degenerate d orbitals Fe's Mössbauer splittings were mostly 1.6 to 3 times too large."}, "notes": ["The gradients are for atoms at rest. Vzz is the tensor's principal value of largest size. A coupling is the size of eQVzz/h, for the isotope's tabulated quadrupole moment Q (Stone, IAEA, INDC(NDS)-0833, 2021). A site's number counts its element's sites in the structure's order.", "The gradients are those of the magnetic state, whose order, uneven filling of the orbitals or slight distortion can give a site a gradient or an asymmetry that the structure's symmetry forbids. Where it makes a site's atoms differ, the largest is given. An NQR line leaves out the hyperfine field of that order, which would split it.", "The remaining notes are on the crystal's structure and ground state.", "Without a U, the gap in r²SCAN+rVV10 of a compound with moments on an open d shell can be several times too narrow.", "r²SCAN+rVV10 can choose the wrong magnetic order, or give one to a crystal that really has none."], "caution": "Some of these results are doubtful; see the notes after them.", "values": {"sites": {"Ag": {"Vzz_1e21_V_per_m2": -1.37, "asymmetry": 0.47}, "Cr": {"Vzz_1e21_V_per_m2": -0.22, "asymmetry": 0.17, "Vzz_axis": "towards a neighbouring Se", "isotope": "53Cr", "quadrupole_coupling_size_MHz": 0.78, "highest_NQR_line_MHz": 0.392}, "P": {"Vzz_1e21_V_per_m2": -0.117, "asymmetry": 0.98}, "Se1": {"Vzz_1e21_V_per_m2": 43.3, "asymmetry": 0.23}, "Se2": {"Vzz_1e21_V_per_m2": 43.4, "asymmetry": 0.23}, "Se3": {"Vzz_1e21_V_per_m2": 43.2, "asymmetry": 0.23}}}, "structure": {"cell": {"a": 6.32, "b": 10.955, "c": 7.023, "beta": 106.64}, "sites": [["Ag", "2a", 0, 0, 0], ["Cr", "2a", 0, 0.6656, 0], ["P", "4c", 0.0521, 0.3329, 0.1639], ["Se", "4c", 0.2192, 0.5093, 0.2534], ["Se", "4c", 0.2257, 0.6744, 0.7499], ["Se", "4c", 0.2442, 0.8143, 0.2503]], "relaxed_in": "r²SCAN+rVV10", "starting_structure": "a calculated one from the Materials Project"}, "ground_state": {"method": "r²SCAN+rVV10", "program": "dft", "energy_above_hull_meV_per_atom": 0, "magnetic_order": "ferromagnetic", "kind_of_order_is_decided_in_this_method": false}, "notes_on_the_results": {"notes": ["By Löwdin's projections, Cr's d orbitals hold 4.74 electrons, and dxy + dx²−y² − (dxz + dyz)/2 − dz² is −0.01, with z along the axis of Vzz. These counts move charge from anions to cations, so they compare only between sites with like neighbours, and to about 0.03 electron. A positive imbalance makes Vzz more positive, but uneven p orbitals, which aren't counted, often outweigh it.", "Where the asymmetry is near 1, Vzz's sign and axis say little.", "The remaining notes are on the crystal's structure and ground state.", "The magnetic order is undecided, since the lowest states are too close to rank with confidence.", "The gap depends on the order: in r²SCAN+rVV10 and on the same k-points, another state, with opposed spins and no net moment, has a gap that is 0.11 eV wider."]}, "run_times": {"this_property": ["r²SCAN+rVV10 single point with electric field gradients (10 atoms, 192 k-points, spin-polarised): 40 s on 16 vCPUs (AMD EPYC).", "r²SCAN+rVV10 single point (10 atoms, 192 k-points, spin-polarised): 45 s on 16 vCPUs (AMD EPYC).", "Together these used 23 vCPU-minutes."]}}